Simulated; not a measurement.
{"material": "amorphous Si₈₀N₂₀ at 2.373 g/cm³", "nominal_atomic_percent": {"N": 20.0, "Si": 80.0}, "how_its_cells_were_made": "Learned potentials (NEPs) cooled 6 melts of about 100 atoms (starting temperature 2700 to 3200 K) at 5.1 to 90 K/ps, at the stated density. Of several coolings of each, the amorphous one of lowest energy was annealed by the learned potential PET-MAD. The amorphous ones were 4 from NEP89 and 2 from the NEP fitted to PBEsol. VASP, in r²SCAN+rVV10 without spin, then relaxed each glass's atoms at 0 K. Springs hindered gas molecules from forming while it was hot. The density is an input. So fast a quench leaves far more dangling bonds than a real film has, and the composition may really crystallise or unmix.", "cell": "Number 2 of 6. One cell's values scatter about the glass's.", "atoms_in_the_cell": {"N": 20, "Si": 80}, "structure": {"method": "A learned potential's quench, last relaxed in r²SCAN+rVV10 by our DFT code.", "cubic_cell_side_angstrom": 12.092, "positions_angstrom": {"N": [[2.68, 5.65, 7.5], [2.57, 1.56, 4.82], [9.3, 2.8, 3.26], [1.24, 9.45, 5.76], [10.23, 0.52, 1.69], [7.09, 3.29, 4.8], [6.94, 2.31, 11.56], [5.02, 6.77, 6.42], [0.04, 2.34, 3.34], [3.0, 11.34, 6.67], [6.77, 3.01, 2.16], [1.05, 10.25, 8.62], [2.42, 10.98, 3.83], [0.31, 2.22, 6.39], [0.25, 0.01, 4.92], [3.19, 8.6, 7.77], [4.85, 0.09, 4.53], [7.44, 0.66, 3.87], [5.95, 0.49, 1.57], [11.69, 9.95, 3.42]], "Si": [[1.54, 7.82, 5.14], [7.64, 2.34, 3.49], [3.8, 9.33, 11.26], [9.46, 7.27, 11.59], [3.7, 2.8, 0.63], [10.54, 0.17, 5.08], [6.44, 3.3, 7.83], [10.45, 8.51, 7.76], [5.49, 5.37, 11.09], [11.76, 4.2, 11.89], [7.09, 10.04, 6.05], [3.08, 3.96, 7.07], [0.85, 10.58, 4.45], [0.45, 10.61, 0.02], [9.19, 4.57, 3.2], [10.42, 8.81, 10.04], [10.52, 1.58, 3.15], [10.81, 7.24, 1.44], [5.87, 7.19, 9.72], [9.23, 11.14, 1.88], [4.14, 6.21, 2.83], [5.99, 11.96, 3.22], [2.82, 0.99, 11.41], [5.62, 9.73, 2.7], [5.68, 6.48, 4.77], [2.02, 7.69, 11.08], [6.47, 6.89, 7.51], [1.1, 5.33, 8.26], [3.53, 4.23, 10.85], [4.46, 0.96, 9.75], [8.02, 1.48, 7.72], [10.02, 2.42, 8.65], [9.67, 5.03, 10.82], [7.88, 11.7, 9.09], [5.96, 2.12, 0.96], [10.02, 10.23, 4.05], [6.92, 11.52, 0.53], [4.33, 11.95, 7.68], [11.23, 5.62, 3.11], [0.85, 1.62, 4.82], [11.21, 1.11, 7.1], [11.26, 6.31, 7.39], [5.62, 3.05, 5.65], [2.41, 7.88, 2.87], [0.62, 9.31, 10.09], [3.43, 3.11, 4.8], [7.45, 4.55, 1.6], [11.41, 6.83, 5.09], [3.2, 12.01, 4.97], [2.1, 9.92, 7.21], [12.07, 11.68, 8.75], [6.69, 0.79, 10.69], [9.26, 8.16, 4.83], [6.83, 8.47, 4.24], [2.94, 4.05, 2.62], [7.51, 4.0, 11.41], [7.64, 4.94, 4.99], [5.89, 6.19, 1.17], [4.38, 3.16, 8.91], [1.47, 5.38, 10.62], [5.54, 0.83, 6.0], [7.12, 7.68, 11.77], [7.75, 0.23, 5.63], [11.24, 9.55, 1.78], [7.84, 5.05, 7.36], [0.92, 7.82, 1.02], [11.28, 2.18, 10.77], [2.7, 10.98, 0.42], [0.49, 3.82, 2.39], [9.86, 4.78, 8.46], [6.02, 10.4, 8.1], [5.86, 9.46, 0.39], [1.13, 2.96, 7.76], [10.89, 0.3, 0.03], [1.1, 1.45, 9.73], [3.26, 10.09, 2.6], [8.32, 8.31, 6.97], [3.31, 7.12, 6.79], [4.43, 8.93, 9.04], [10.04, 11.13, 10.11]]}}, "density": {"method": "It's an input.", "g_per_cm3": 2.37}, "pressure": {"method": "The static pressure at that density, in r²SCAN+rVV10 by our DFT code.", "known_error": "It was within 1.5 GPa of VASP's in 19 films. It depends on the quench, and isn't a prediction of a deposited film's stress.", "gpa": -2.4}, "thermal_conductivity": {"method": "Calculated by the harmonic theory of Allen and Feldman, in r²SCAN+rVV10 without spin, by our plane-wave PAW DFT code. That relaxed the cell's atoms again at its volume, to 0.003 eV/Å, and found its force constants by perturbation theory, at 500 eV and the k-point (¼, ¼, ¼). They were interpolated to 4×4×4 wavevectors, with the long-ranged forces of the Born charges. A mode's diffusivity sums its couplings to the others by the heat flux, and we gave that sum's delta function a Gaussian's standard deviation of 1.2 meV, which is four spacings of the lower half of the modes. The modes have Bose–Einstein statistics, and the structure is frozen at every temperature. Anharmonicity, the long free paths of sound waves, any electrons' heat and a film's interfaces are left out.", "known_error": "It failed its check, and can read far too low. For 17 films of silicon nitride, silicon and carbon at room temperature, it gave a median 0.7 of the measured value, and 0.4 to 1.0 for eight in ten. It told them apart no better than one constant does. Hydrogenated silicon came out at a third of the measured value, and a bulk diamond-like carbon at under a tenth. Three carbon films read 0.8 to 1.5 at room temperature, and 0.4 to 0.9 at 100 K.", "cautions": ["Some of these results are doubtful; see the notes after them."], "at_300_k_w_per_m_k": 0.766, "along_x_y_and_z_at_300_k_w_per_m_k": [0.76, 0.734, 0.804], "by_temperature_w_per_m_k": {"100 K": 0.432, "150 K": 0.586, "200 K": 0.677, "250 K": 0.732, "300 K": 0.766, "400 K": 0.805, "500 K": 0.826, "600 K": 0.837}, "notes_on_the_results": {"cautions": ["In this cell, halving or doubling the Gaussian changes the value at 300 K by 10%.", "In this cell, halving or doubling the Gaussian changes the value at 100 K by 18%."]}}, "dielectric_response": {"method": "Perturbation theory in r²SCAN+rVV10 by our DFT code, on a shifted 2×2×2 mesh, with the ions' part from the harmonic modes at Γ. One soft mode can dominate that part in a cell.", "known_error": "These weren't checked against measurements, and defect levels in a quenched cell's gap can inflate them. In 16 cells the electronic constant was a median 7% above that of a method in VASP, and the static one 11%.", "electronic_dielectric_constant": 15.2, "static_dielectric_constant": 17.6, "mean_born_charges_e": {"N": -3.44, "Si": 0.86}}, "run_times": ["r²SCAN+rVV10 relaxation, perturbation theory with a field and Allen–Feldman sums in our DFT code (100 atoms): 813 s on 16 vCPUs (AMD EPYC)."]}